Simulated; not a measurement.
{"step": "Ta(CH3)3Cl2* → Ta(CH3)3Cl* + Cl*", "covered_by": "I*, 10 in the cell, or 6.5 a nm²", "face": "TaSi₂(10-12)", "about": "Part of a network of reactions for the thermal atomic layer deposition of TaSi2 on itself. The slab was cut from the crystal at rev-vdW-DF2's lattice (a = 4.800, c = 6.586 Å), and is 7.6 Å thick, with its lowest 52% of atoms held and Si outermost. In rev-vdW-DF2 it had the lowest surface energy of 24 endings of 6 low-index faces that aren't polar, each in its smallest cell, at chemical potentials midway between those of the film's equilibria with its two neighbouring solids. In rev-vdW-DF2's tests of this slab with Cl, CO and an adatom, a finer k-mesh than the energies' moved an energy of adsorption by up to 0.009 eV (0.6%), a wider cell (where the site was the same) by 0.01 eV (0.7%), and more held layers by 0.06 eV (3.8%), where the percentages are of those energies' mean size.", "method": "Plane-wave PAW DFT in our DFT code. rev-vdW-DF2 made the structures and vibrations, from starts that learned potentials proposed, and r²SCAN+rVV10, optB88-vdW and RPBE are single points on those structures. optB88-vdW is close kin to rev-vdW-DF2, so their agreement shows little. RPBE has no dispersion, so it binds large fragments too weakly, to the slab and to each other. A star marks what is adsorbed. Energies are electronic, with no zero-point energy unless they say so. PET-MAD ran with D3 dispersion. The slab is Ta27Si60, with its lowest 45 atoms held, in a cell of 1.53 nm² by 27.5 Å, with a dipole correction. Its k-mesh is 2×2 shifted for structures and 3×3 shifted for energies, which are extrapolated from a Gaussian smearing of 0.2 eV. Each energy had a search for lower electronic states. rev-vdW-DF2's also tested for a magnet, and the other methods have spin only where it found one. In a bond or a structure the slab's atoms are marked (s) and the layer's (l), and z is from the slab's highest atom under the layer alone. Atoms count as bonded within 1.22 times the sum of their covalent radii plus 0.1 Å, and hollows of different stacking aren't told apart. Wavenumbers are with the slab held still, so by the reduced mass the stretch of a bond to one of its atoms is too low, by up to about half where that atom is much the lighter. The layer is held still too, so the stretch of a heavy atom's bond to one of its light atoms can be several times too low. The layer's copies are spectators, and whatever the equation names is added to them. Every structure has that same count, which stay whole on the slab but are arranged anew, and its energy is taken against the layer alone, as its own search arranged it, which needn't be the lowest way. What is added can squeeze the spectators into the rest of a small cell, which can cost more than on a wide face at this coverage. Only a metal atom that is added, bare or in a complex, may bond to spectators, and not if one of its ligands is their like. Any other bond to one counts as another species, and so as another step. Whether such a layer would form, or last at a process's temperature, isn't tested here. Each reactant and product is at its lowest found, in a cell of its own with the whole layer. But Ta(CH3)3Cl2* was sought by landing the free molecule, so a lower form may lie behind a barrier. A path may pass through such a form, and the values still count from the given one.", "the_layer_alone_in_rev-vdW-DF2": {"copies_by_their_bonds": {"I to 1 Si and 1 Ta": 5, "I to 1 Si": 4, "I to 1 Ta": 1}, "it_rebuilds_the_face": "It moves atoms of the slab by up to about 0.8 Å."}, "search": "The learned potential PET-MAD began 18 scans and 40 guesses with the bonds half made, tried tops in 112 further arrangements of the spectators, and refined the lowest. DFT tried 2 of its lowest paths, and a lower one may exist. Moves between sites, of the spectators too, are taken to be faster than the step.", "known_errors": ["Against 15 barriers of small molecules on Ru, Rh, Ir and NiAl, derived from measurements (three are those of functionals that match molecular beams, one of them RPBE), the mean absolute error was 0.41 eV (46% of the mean size) in rev-vdW-DF2, 0.50 (55%) in r²SCAN+rVV10, 0.35 (39%) in optB88-vdW and 0.16 (18%) in RPBE. On average rev-vdW-DF2 put the 7 from the gas 0.56 eV (77%) too low, the 5 splittings on the surface 0.29 eV (31%) too low and the 3 recombinations 0.28 eV (22%) too high. In rev-vdW-DF2, 29 differences between them of over 0.2 eV (0.87 on average) were 58% off, and 86% had the right sign. So rev-vdW-DF2 missed our pass mark (0.2 eV and 25%, with differences under 50% off and 85% right in sign). RPBE met it. Trends between faces are barely tested. No measured case had a halogen, a precursor or a large ligand, or was on Mo or a silicide.", "In all 26 whole reactions that were checked against tabulated enthalpies (of metal halides, carbonyls and RuO₄), all four methods put the way from the gaseous precursor to the film too far uphill, by a mean 1.6 to 1.9 eV a molecule (47% to 57% of the mean size). Their spread doesn't show this error, and how it's shared among the steps is unknown.", "That check is of clean faces. Among spectators only two values were checked, water's binding among O on Ru and CO's barrier to burning among O on Rh (with 0.44 of a layer, against the measured 0.5), and the mean absolute error was 0.18 eV (20% of the mean size) in rev-vdW-DF2, 0.33 (37%) in r²SCAN+rVV10, 0.18 (21%) in optB88-vdW and 0.27 (30%) in RPBE. These are too few for a pass.", "A lower arrangement may exist. A fragment that is no step's reactant has seldom had such a start.", "Of 161 random states and tops on covered faces, a search twice as long from another seed found one lower by over 0.1 eV for 29 (18%), by 1.12 eV at most, and only a higher one for 25. It found one for 1 of the 2 that had none.", "In 14 random cases with no spin in the narrower cells, VASP's r²SCAN+rVV10 gave the saddles' heights over their two ends within 0.008 eV of this program's on average (1.0% of their mean size), and 0.04 eV at worst."], "outcome": "The top is a saddle that was converged on DFT's forces, with a negative curvature along its mode. DFT relaxations from its two sides gave the structures before and after it. Those could stop at 0.05 eV/Å, so either may be a shelf and no true minimum. The saddle's mode hardly changes the reacting Ta–Cl distance, so it's mainly another motion, such as a turn, a slide or an approach to the slab.", "top_above_the_reactants_eV": {"covered": {"rev-vdW-DF2": 1.75, "r²SCAN+rVV10": 1.7, "optB88-vdW": 1.83, "RPBE": 2.7, "range": "1.00 eV, 50% of their mean size (0.13 eV without RPBE)"}, "clean": {"rev-vdW-DF2": 0.24, "r²SCAN+rVV10": 0.24, "optB88-vdW": 0.24, "RPBE": 0.22}}, "top_above_the_free_molecule_eV": {"covered": {"rev-vdW-DF2": 1.29, "r²SCAN+rVV10": 1.18, "optB88-vdW": 1.2, "RPBE": 2.99, "range": "1.81 eV, 109% of their mean size (0.11 eV without RPBE)", "signs": "agree"}, "clean": {"rev-vdW-DF2": -1.01, "r²SCAN+rVV10": -1.02, "optB88-vdW": -0.85, "RPBE": 1.1}}, "rise_of_the_top_from_the_clean_face_eV": {"rev-vdW-DF2": 2.3, "r²SCAN+rVV10": 2.2, "optB88-vdW": 2.05, "RPBE": 1.89, "range": "0.41 eV, 19% of their mean size (0.25 eV without RPBE)", "signs": "agree"}, "rates": {"about": "By transition-state theory, at kT/h over the highest in free energy of the top and the two sides, with no tunnelling, diffusion or count of equivalent paths. Where two fragments meet, a constant is per site, and is to be multiplied by both coverages. The adsorbate's atoms vibrate harmonically on a rigid slab, with imaginary modes and those under 50 cm⁻¹ raised to that, which understates the entropy of what is loosely bound. They leave out the layer's own vibrations and the entropy of its arrangements. The products apart have no energy here, so no rise to them is counted.", "°C": [200, 300, 400], "forward": {"rev-vdW-DF2_zero_point_change_to_the_top_eV": 0.04, "rev-vdW-DF2_prefactor_over_the_top_at_300_°C_per_s": "1.6e+10", "log10_rate_constant_per_s": {"rev-vdW-DF2": [-8.8, -5.5, -3.3], "r²SCAN+rVV10": [-8.3, -5.1, -2.9], "optB88-vdW": [-9.7, -6.2, -3.9], "RPBE": [-19.0, -13.9, -10.4], "range": [10.7, 8.8, 7.5], "range_without_RPBE": [1.4, 1.1, 1.0]}}, "from_the_gas": {"about": "Of an ideal gas that is trapped at every collision, and then either leaves or takes this step, on 15 sites a nm². It assumes a free way to where the path begins, which may be a ready hole in the layer, so the real chance may be orders of magnitude lower.", "collisions_per_site_and_s_at_10_Pa": [4700.0, 4300.0, 3900.0], "log10_chance_per_collision_if_the_way_in_is_free": {"rev-vdW-DF2": [-21.3, -18.7, -16.8], "r²SCAN+rVV10": [-20.1, -17.7, -16.0], "optB88-vdW": [-20.3, -17.9, -16.1], "RPBE": [-39.3, -33.6, -29.5], "range": [19.2, 15.9, 13.5], "range_without_RPBE": [1.2, 1.0, 0.8]}}}, "in_rev-vdW-DF2": {"apart": {"Ta(CH3)3Cl2*": "it lies clear of the slab", "Cl*": "Cl to 2 Si and 1 Ta"}, "along_the_path": {"before": {"eV_against_the_top_on_the_structures_mesh": -0.21, "parting_Ta1–Cl14_Å": 2.56, "bonded": "Cl to 1 Ta; Ta to a spectator's I"}, "top": {"eV_against_the_top_on_the_structures_mesh": 0.0, "parting_Ta1–Cl14_Å": 2.66, "bonded": "Cl to 1 Ta; Ta to a spectator's I"}, "after": {"eV_against_the_top_on_the_structures_mesh": -0.17, "parting_Ta1–Cl14_Å": 3.63, "bonded": "Cl to 1 Si and 1 Ta; Ta to a spectator's I"}}, "at_the_top": {"bonds_to_the_slab_Å": {"Cl14–Ta(s)": [2.71]}, "own_bonds_Å": {"Ta1–C2": 2.13, "Ta1–C6": 2.17, "Ta1–C10": 2.14, "Ta1–Cl14": 2.66, "Ta1–Cl15": 2.31}, "bader_charge_e": -0.11, "bader_charges_e": {"Ta1": 2.18, "C2": -0.44, "C6": -0.37, "C10": -0.42, "Cl14": -0.64, "Cl15": -0.55}, "work_function_eV": {"the_layer_alone": 4.92, "with_it": 4.72}, "wavenumbers_cm-1": "23 37 43 55 65 94 118 132 143 167 181 217 241 243 289 301 347 352 464 515 531 552 583 627 641 670 696 1145 1158 1180 1351 1357 1361 1364 1387 1402 2905 2915 2929 2989 2995 3008 3009 3019 3027", "to_the_nearest_spectators_Å": ["Ta1–I(l) 3.04", "H11–I(l) 2.92", "H5–I(l) 2.95"], "structure_Å": "Ta1 0.00 0.00 4.19; C2 -2.07 -0.48 4.10; H3 -2.75 0.37 3.92; H4 -2.35 -0.99 5.04; H5 -2.17 -1.21 3.28; C6 -0.60 0.95 6.05; H7 -1.25 1.80 5.81; H8 0.26 1.32 6.61; H9 -1.16 0.24 6.68; C10 0.91 1.93 4.00; H11 1.49 1.98 3.07; H12 0.16 2.74 3.99; H13 1.60 2.10 4.84; Cl14 -0.71 0.79 1.75; Cl15 0.97 -1.60 5.55; Ta(s) -0.02 1.17 -0.84; I(l) 2.14 -1.23 2.42; I(l) 4.36 1.85 2.53; I(l) -4.29 -0.66 1.30"}}, "notes": ["Ta(CH3)3Cl2* is bound differently on the clean face (Ta to 3 Si and 3 Ta; C to 1 Si; C to 1 Ta; H to 1 Ta; Cl to 1 Ta (×2)), so the two faces' values are of unlike states.", "The two faces' tops are bound in unlike ways, so their difference includes a change of path.", "In RPBE the reactant lies above the free molecule at this structure, so barriers and rates from that state mean little there."], "doubts": ["Some of these results are doubtful; see the notes after them."], "notes_on_the_results": {"doubts": ["Ta(CH3)3Cl2*, with the layer, moves an atom of the slab by about 0.82 Å, so it doesn't simply lie on the face as that was cut.", "In rev-vdW-DF2 2 of 6 starts of Ta(CH3)3Cl2* didn't stay as they were. The lowest of those bonded to a spectator, or changed or pushed off one, 0.01 eV below the given state, which may be short-lived.", "Cl*, with the layer, moves an atom of the slab by about 1.11 Å, so it doesn't simply lie on the face as that was cut.", "On a rigid slab the saddle has no imaginary mode, so its lowest one is left out of the rates.", "The top, with the layer, moves an atom of the slab by about 1.1 Å, so it doesn't simply lie on the face as that was cut."]}, "run_times": ["a search for a fragment's layers with the learned potential PET-MAD (103 atoms): 1,424 s on 16 vCPUs (AMD EPYC).", "anneals by molecular dynamics, and relaxations with a learned potential, and not DFT (97 atoms): 120 s on one shared H100.", "relaxations with a learned potential, and not DFT (97 atoms): 1 s on one shared H100.", "rev-vdW-DF2 relaxation of a slab in our DFT code, 5 runs (97 atoms): 104 to 141 s each on 16 vCPUs (AMD EPYC).", "rev-vdW-DF2 single point on a slab in our DFT code, with a search for lower electronic states, 4 runs (97 to 112 atoms): 62 to 492 s each on 16 vCPUs (AMD EPYC).", "a search for a fragment's poses with the learned potential PET-MAD (102 atoms): 1,146 s on 16 vCPUs (AMD EPYC).", "a search for a step's saddles with the learned potential PET-MAD, 2 runs (102 to 112 atoms): 1,144 to 2,850 s each on 16 vCPUs (AMD EPYC, Intel Xeon).", "a search for a fragment's poses among spectators with the learned potential PET-MAD (112 atoms): 665 s on 16 vCPUs (AMD EPYC).", "rev-vdW-DF2 search for a saddle and its ends in our DFT code, with the learned potential PET-MAD choosing the steps (112 atoms): 4,473 s on 16 vCPUs (Intel Xeon).", "r²SCAN+rVV10 single point on a slab in our DFT code, with a search for lower electronic states, 2 runs (97 to 112 atoms): 254 to 335 s each on 16 vCPUs (AMD EPYC).", "optB88-vdW single point on a slab in our DFT code, with a search for lower electronic states, 2 runs (97 to 112 atoms): 115 to 366 s each on 16 vCPUs (AMD EPYC, Intel Xeon).", "RPBE single point on a slab in our DFT code, with a search for lower electronic states, 2 runs (97 to 112 atoms): 93 to 464 s each on 16 vCPUs (AMD EPYC, Intel Xeon).", "rev-vdW-DF2 force constants of an adsorbate by finite differences in our DFT code, 3 runs (112 atoms): 1,008 to 1,193 s each on 16 vCPUs (AMD EPYC, Intel Xeon)."]}